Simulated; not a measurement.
{"formula": "Ac2FePuO8", "space_group": "P-1", "property": "relaxed structure and formation energy", "method": {"name": "r²SCAN+U (U = 2.5 eV on Fe)", "program": "dft", "known_error": "On oxides and halides with a U in our tests, it missed measured formation enthalpies by 0.03 eV per atom and volumes by 1% on average."}, "notes": ["A learned potential took the relaxation's first steps, and DFT finished it. No distortion of lower symmetry was looked for, except any that an order of spins or orbitals brings, so the crystal may be unstable against one.", "The values with spin–orbit coupling rest on a further run, with no atom moved and the spins started along c. All the others leave it out. With Pa to Cm we haven't tested the coupling's effect on the formation energy against measurement, and it can differ much between functionals and between programs.", "The hull is built from a list of measured and predicted phases of these elements, in the same method. Most of those were relaxed by a learned potential and then loosely by DFT, which in a few left the potential's cell as it was.", "The energies of the metals with a U, and of O₂, F₂ and Cl₂, each have a shift that is fitted to measured formation enthalpies.", "The density takes Pu's mass number as 244.", "A label such as O1 counts that element's sites, in the structure's order.", "Our list of phases has no other structure of this formula, so none was compared.", "A partly filled 5f shell has several states in r²SCAN, and a calculation can end in one that is up to 0.1 eV per atom above the lowest, with another gap and another ranking of the magnetic orders.", "The moments on plutonium are the spins alone, without the orbital moment, which opposes the spin and is usually as large or larger. The real moments on plutonium, and their order, may be quite different, or they may vanish.", "Actinium and plutonium have no stable isotopes, so this crystal is radioactive.", "With spin–orbit coupling a gap in r²SCAN+U is usually too narrow, so it needn't be nearer the real one than the gap without.", "r²SCAN+U can choose the wrong magnetic order, or give one to a crystal that really has none."], "caution": "Some of these results are doubtful; see the notes after them.", "structure": {"cell": {"a": 4.62, "b": 5.329, "c": 7.727, "alpha": 78.58, "beta": 83.61, "gamma": 79.76}, "sites": [["Fe", "1a", 0, 0, 0], ["Ac", "2i", 0.4432, 0.4185, 0.7724], ["Pu", "1b", 0, 0, 0.5], ["O", "2i", 0.0107, 0.16, 0.7588], ["O", "2i", 0.1118, 0.286, 0.3442], ["O", "2i", 0.3125, 0.7553, 0.9549], ["O", "2i", 0.3843, 0.7881, 0.4976]], "relaxed_in": "r²SCAN+U (U = 2.5 eV on Fe)", "before_relaxation": {"source": "a calculated one from the Alexandria database", "space_group": "P-1", "cell": {"a": 4.632, "b": 5.413, "c": 7.76, "alpha": 79.57, "beta": 84.46, "gamma": 80.03}, "sites": [["Fe", "1a", 0, 0, 0], ["Ac", "2i", 0.447, 0.4295, 0.7685], ["Pu", "1b", 0, 0, 0.5], ["O", "2i", 0.0257, 0.1595, 0.7562], ["O", "2i", 0.1104, 0.2841, 0.3418], ["O", "2i", 0.3101, 0.7467, 0.9612], ["O", "2i", 0.3865, 0.7871, 0.4957]]}}, "values": {"formation_energy_eV_per_atom": -2.822, "energy_above_hull_meV_per_atom": 132, "band_gap_eV": 1.23, "gap_is_direct": false, "least_direct_gap_eV": 1.4, "density_g_per_cm3": 8.01, "volume_Å3_per_atom": 15.24, "magnetic_order": "ferromagnetic", "kind_of_order_is_decided_in_this_method": false, "net_moment_μB_per_formula_unit": 4.0, "formation_energy_with_spin_orbit_eV_per_atom": -2.864, "band_gap_with_spin_orbit_eV": 1.1, "dimensions_of_bonding": 3, "is_polar": false, "nearest_neighbours_Å": {"Fe–O": 1.82, "Pu–O": 1.86, "Ac–O": 2.44}, "neighbours": {"Fe": "4 O (2 at 1.82 and 2 at 1.89 Å) and 4 Ac (2 at 3.40 and 2 at 3.48 Å) [FeO₄ square]", "Ac": "8 O at 2.44 to 2.90 Å and 2 Fe at 3.40 and 3.48 Å [1 more O at 3.67 Å]", "Pu": "6 O (2 at 1.86, 2 at 1.93 and 2 at 2.33 Å) [PuO₆ octahedron, uneven bonds, angles 81 to 99°]", "O1": "1 Fe at 1.89 Å, 1 Pu at 2.33 Å and 2 Ac at 2.64 and 2.74 Å", "O2 and O4": "1 Pu at 1.86 to 1.93 Å and 2 Ac at 2.54 to 2.90 Å", "O3": "1 Fe at 1.82 Å and 2 Ac at 2.44 and 2.45 Å"}, "shortest_distances_of_other_pairs_Å": {"Ac–Pu": 3.79, "Fe–Pu": 3.86, "Ac–Ac": 3.9}, "lowest_mixture_of_other_formulas": [{"formula": "AcPuO5", "space_group": "C2/c", "share_of_atoms": 0.583, "formation_energy_eV_per_atom": -3.03, "structure_is_from": "Alexandria"}, {"formula": "AcFeO3", "space_group": "R-3c", "share_of_atoms": 0.417, "formation_energy_eV_per_atom": -2.849, "structure_is_by_analogy": true}], "energy_above_that_mixture_meV_per_atom": 132}, "notes_on_the_results": {"notes": ["Through its 4 O, Fe shares edges with 2 Ac, and corners with 4 Ac and 2 Pu. Through its 8 O, Ac shares edges with 1 Fe, 4 Ac and 2 Pu, and corners with 2 Fe and 2 Pu. Through its 6 O, Pu shares edges with 4 Ac, and corners with 2 Fe and 4 Ac.", "The formation energy is relative to Fe's fitted energy, fcc Ac, distorted δ-Pu (not its usual form, antiferromagnetic in r²SCAN, unlike the real metal) and O₂'s fitted energy.", "The magnetic order is undecided, since the lowest states are too close to rank with confidence.", "The gap depends on the order: in r²SCAN+U and on the same k-points, another state, with opposed spins and no net moment, has a gap that is 0.10 eV wider.", "Occupations of the d shells' natural orbitals, out of 1 for each spin, with U = 2.5 eV on Fe: Fe, majority 1.00, 0.99 × 2, 0.95, 0.56 and minority 0.90, 0.37, 0.15, 0.11, 0.07.", "The electrons with a U may settle in several states, and this is the lowest that a search found in this cell.", "The band gap runs from the top of the valence bands at a point near k = (0.13, 0.37, 0.25) in the minority spin to the bottom of the conduction bands at the zone-boundary point k = (0.5, 0.5, 0.5) in the other. The least direct gap within one spin lies at the zone-boundary point k = (0.5, 0.5, 0.5). r²SCAN puts the filled 5f levels of plutonium too high and the empty ones too low, so the real gap may be much wider than r²SCAN's, as it was by 1.5 to 2 eV in our tests of three dioxides. Here k is in the reciprocal axes of the conventional cell."]}, "run_times": {"relaxation_and_ground_state": ["The learned potential PET-OMat, first guess at the structure, which DFT may not use (12 atoms): 7 s on 4 vCPUs (AMD EPYC).", "r²SCAN+U single point, 11 runs (12 atoms): from 42 s (32 k-points, spin-polarised, light settings) to 1.8 min (60 k-points, spin-polarised) on 4 vCPUs (Intel Xeon), summing to 14 min.", "r²SCAN+U single point, 42 runs (spin-polarised): from 25 s (24 atoms, 72 k-points, light settings) to 6.1 min (48 atoms, 64 k-points) on 16 vCPUs, summing to 55 min.", "r²SCAN+U search for the lowest filling of the orbitals, 2 runs (12 atoms, 18 k-points, spin-polarised, light settings): 30 to 81 s each on 4 vCPUs (Intel Xeon).", "r²SCAN+U relaxation, 2 runs (12 atoms, spin-polarised, 10 steps): 2.8 min (60 k-points) and 11 min (192 k-points) on 16 vCPUs (Intel Xeon).", "r²SCAN+U single point with band energies, 3 runs (12 atoms, 256 k-points, spin-polarised): from 68 s (bands at 52 k-points) to 2.4 min (bands at 194 k-points) on 16 vCPUs (Intel Xeon), summing to 5.1 min.", "r²SCAN+U single point with band energies (12 atoms, 36 k-points, bands at 20 k-points, spin-polarised): 88 s on 4 vCPUs (Intel Xeon).", "r²SCAN+U+SOC single point with band energies, 2 runs (12 atoms, 36 k-points): 45 s (bands at 20 k-points) and 7.3 min (with a search for the band edges over many further k-points) on 16 vCPUs.", "Together these used 23 vCPU-hours."]}}